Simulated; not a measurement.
{"formula": "K3YF6", "space_group": "P2_1/c", "property": "Seebeck coefficient against doping and temperature", "of": {"carriers": "holes"}, "method": {"name": "Boltzmann equation at a constant relaxation time, on HSE06's bands with spin–orbit coupling, as our own script fitted them to its levels and r²SCAN's", "program": "The DFT code and BoltzTraP2 26.3.1", "known_error": "In our only tests with gaps over 1 eV in r²SCAN, on three oxides and TiCoSb, whose gaps reach 2.2 eV, it fell short of all 14 measured coefficients, typically by a third. Our checks add no k-points between the lines that a note describes, so a value can occasionally be off by several times what they show, above all where many bands cross near an edge, as in a supercell."}, "notes": ["Each mass is that of one parabolic band with as many holes and the same conductivity or Seebeck coefficient.", "The values without an axis are for grains of all orientations side by side. In so low a symmetry the axes are the conductivity's principal ones, which are found anew at each doping and temperature.", "While one sign of carrier conducts, the coefficient depends on how the relaxation time changes with energy, and not on its length. The second set of values has scattering in proportion to the density of states, which in doped crystals missed measurements by more, nearly always falling short, and sometimes had the wrong sign.", "Doping only moves the Fermi level in the static crystal's bands, which is crude at 10²¹ per cm³. Phonon drag and polarons are left out, and whether the crystal can be so doped or so heated isn't calculated.", "The remaining notes are on the crystal's structure and ground state.", "The gap of a halide in r²SCAN is typically 25 to 35% too narrow, by our tests."], "caution": "Some of these results are doubtful; see the notes after them.", "structure": {"cell": {"a": 6.291, "b": 6.57, "c": 10.805, "beta": 124.17}, "sites": [["K", "2a", 0, 0, 0], ["K", "4e", 0.2224, 0.0556, 0.7426], ["Y", "2d", 0.5, 0, 0.5], ["F", "4e", 0.1706, 0.1786, 0.4496], ["F", "4e", 0.2507, 0.7328, 0.4225], ["F", "4e", 0.3965, 0.0643, 0.2751]], "relaxed_in": "r²SCAN", "starting_structure": "a calculated one from the Materials Project"}, "values": {"net_doping_per_cm3": [1e+18, 1e+19, 1e+20, 1e+21], "seebeck_coefficient_microvolt_per_K": {"300 K": [811, 613, 414, 213], "600 K": [869, 670, 472, 274], "900 K": [918, 720, 522, 324]}, "seebeck_coefficient_with_scattering_by_density_of_states_microvolt_per_K": {"300 K": [798, 600, 401, 204], "600 K": [857, 658, 460, 261], "900 K": [904, 706, 508, 310]}, "seebeck_coefficient_by_axis_microvolt_per_K": {"best conducting": {"300 K": [803, 605, 406, 204], "600 K": [850, 651, 452, 253], "900 K": [893, 695, 497, 299]}, "second": {"300 K": [826, 627, 429, 227], "600 K": [884, 686, 487, 289], "900 K": [933, 734, 536, 339]}, "third": {"300 K": [817, 618, 420, 221], "600 K": [901, 703, 504, 308], "900 K": [955, 757, 558, 361]}}, "conductivity_over_relaxation_time_1e18_per_ohm_m_s": {"300 K": [0.0012, 0.012, 0.12, 1.1], "600 K": [0.00062, 0.0062, 0.062, 0.58], "900 K": [0.00041, 0.0041, 0.041, 0.4]}, "conductivity_over_relaxation_time_by_axis_1e18_per_ohm_m_s": {"best conducting": {"300 K": [0.0021, 0.021, 0.21, 1.9], "600 K": [0.001, 0.01, 0.099, 0.93], "900 K": [0.0006, 0.006, 0.06, 0.57]}, "second": {"300 K": [0.00089, 0.0088, 0.088, 0.84], "600 K": [0.00052, 0.0052, 0.052, 0.5], "900 K": [0.00037, 0.0037, 0.037, 0.36]}, "third": {"300 K": [0.00056, 0.0055, 0.055, 0.51], "600 K": [0.00034, 0.0034, 0.034, 0.32], "900 K": [0.00027, 0.0027, 0.027, 0.26]}}, "fermi_level_below_the_valence_band_top_eV": {"300 K": [-0.2, -0.14, -0.08, -0.02], "600 K": [-0.45, -0.33, -0.21, -0.09], "900 K": [-0.72, -0.54, -0.36, -0.18]}, "conductivity_mass_in_electron_masses": {"300 K": [24, 24, 24, 26], "600 K": [46, 46, 46, 48], "900 K": [68, 68, 68, 70]}, "seebeck_mass_in_electron_masses": {"300 K": [12, 12, 12, 11], "600 K": [9.1, 9.1, 9.1, 8.9], "900 K": [9.0, 9.0, 8.9, 8.9]}, "highest_power_factor_over_relaxation_time_1e10_W_per_m_K2_s": {"300 K": 5.0, "600 K": 4.4, "900 K": 4.2}, "doping_at_that_power_factor_per_cm3": {"300 K": 1e+21, "600 K": 1e+21, "900 K": 1e+21}, "seebeck_coefficient_at_that_power_factor_microvolt_per_K": {"300 K": 213, "600 K": 274, "900 K": 324}, "gap_of_these_bands_eV": 8.74}, "ground_state": {"method": "r²SCAN", "program": "dft", "energy_above_hull_meV_per_atom": 22, "magnetic_order": "none"}, "notes_on_the_results": {"notes": ["The holes are so heavy that they may hop rather than move in bands, which the calculation assumes.", "The bands are r²SCAN's, corrected by a fit to HSE06's own levels at 36 k-points. Near the edges the fit misses a point that is left out of it by about 1 meV, on average.", "The bands have a gap of 8.74 eV, against a gap of 7.42 eV in r²SCAN with spin–orbit coupling.", "Within 0.3 eV of their top, the valence bands have maxima at the zone-boundary point k = (0.5, 0, 0) (one valley), at the zone-boundary point k = (0, 0.5, 0.5) (one valley, 0.01 eV lower), at the zone-boundary point k = (0.5, 0, 0) (one valley, 0.09 eV lower), at the zone-boundary point k = (0.5, 0, −0.5) (one valley, 0.11 eV lower) and further off at other points. Here k is in the reciprocal axes of the conventional cell. Valleys with a barrier of under 15 meV between them count as one. Where two bands cross, the interpolation can make the crossing look like a valley.", "The sums count the calculated bands' states within 1.2 eV of the band edges, with BoltzTraP2's limit on the Fermi function's argument (fd._FD_XMAX) set to 60. For the second set, our script finds the mean squared velocity at each energy in bins of 0.005 meV, on up to eight randomly shifted k-meshes.", "BoltzTraP2 interpolated the bands from 370 k-points that symmetry leaves distinct, and misses further points near the edges by about 1 meV. The crystal's lattice planes lie up to 8.9 Å apart, so each k-point near a band edge was put on a line of 12 across the zone, at right angles to those planes. As a check, the sums were repeated with lines of half as many, and with a Fourier series that is smoother from one line to the next, each time with other random shifts. That changes the given tables of Seebeck coefficients and conductivities by 2% or less, with a coefficient's size taken as at least 86 μV/K and at most 500.", "The highest power factor is sought among the dopings of 10¹⁷ to 10²¹ per cm³ that give the coefficient the carriers' own sign, and leave the Fermi level within 0.5 eV of the gap. At 300, 600 and 900 K it is still rising at one of those limits."]}, "run_times": {"this_property": ["r²SCAN+SOC single point with band energies, 4 runs (20 atoms, 24 k-points): from 14 s (bands at 6 k-points) to 47 s (bands at 86 k-points) on 16 vCPUs (AMD EPYC), summing to 1.9 min.", "Gaussian-process model of a hybrid's correction to the bands, 3 runs: 1 s each on 4 vCPUs (Intel Xeon), summing to 3 s.", "HSE06+SOC single point with band energies, 3 runs (20 atoms, 12 k-points, light settings): from 61 s (bands at 9 k-points) to 80 s (bands at 12 k-points) on 32 vCPUs (AMD EPYC), summing to 3.4 min.", "r²SCAN+SOC single point with band energies, 3 runs (20 atoms, 24 k-points): from 63 s (bands at 86 k-points) to 5.0 min (bands at 85 k-points) on 16 vCPUs (Intel Xeon), summing to 7.9 min.", "BoltzTraP2, band interpolation and Boltzmann transport, 3 runs (20 atoms, 33 bands): from 48 s to 60 s (both of those: 370 irreducible k-points) on 4 vCPUs (AMD EPYC), summing to 2.6 min.", "BoltzTraP2, band interpolation and search for valleys (20 atoms, 33 bands, 119 irreducible k-points): 4 s on 4 vCPUs (AMD EPYC).", "Together these used 4.6 vCPU-hours."]}}